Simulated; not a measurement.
{"formula": "KAg2MoCl8", "space_group": "P-1", "property": "magnetic ordering temperature, exchange couplings and magnons", "method": {"name": "r²SCAN linear response, with a classical Monte Carlo", "program": "The DFT code and UppASD 6.0.2"}, "notes": ["These values belong to the calculated collinear order, which may well not be the real one, and another order would have others.", "The spins are turned slightly, with all the electrons free to relax, and the energy is mapped on E = −Σ J e·e over pairs of unit vectors, so a positive J favours parallel spins.", "The response leaves out the U with which the crystal was relaxed.", "The Curie–Weiss temperature is much rougher than an ordering temperature, and can have the wrong sign where couplings compete.", "A coupling's neighbours are the number of such pairs that an atom of its first site has, on average.", "An element's sites are numbered as they come in the structure.", "The remaining notes are on the crystal's structure and ground state.", "r²SCAN+U+rVV10 can choose the wrong magnetic order, or give one to a crystal that really has none."], "caution": "Some of these results are doubtful; see the notes after them.", "structure": {"cell": {"a": 6.475, "b": 6.058, "c": 8.666, "alpha": 119.14, "beta": 90.04, "gamma": 96.16}, "sites": [["K", "1a", 0, 0, 0], ["Ag", "2i", 0.4914, 0.7534, 0.2371], ["Mo", "1b", 0, 0, 0.5], ["Cl", "2i", 0.0334, 0.6499, 0.2143], ["Cl", "2i", 0.1654, 0.7975, 0.6304], ["Cl", "2i", 0.3386, 0.1958, 0.4715], ["Cl", "2i", 0.5003, 0.2784, 0.0655]], "relaxed_in": "r²SCAN+U+rVV10 (U = 2.7 eV on Mo)", "starting_structure": "a calculated one from the Alexandria database"}, "values": {"curie_temperature_K": 84, "mean_field_temperature_K": 106, "curie_weiss_temperature_K": 106, "model_keeps_the_order": true, "magnon_bandwidth_meV": 88, "spin_wave_stiffness_meV_Å2": 556, "exchange_stiffness_pJ_per_m": 0.76, "mean_spins_with_what_they_induce_μB": {"Mo": 1.0}, "chief_couplings": [{"pair": "Mo–Mo", "distance_Å": 6.06, "neighbours": 2, "J_meV": 4.33}, {"pair": "Mo–Mo", "distance_Å": 6.47, "neighbours": 2, "J_meV": 4.14}, {"pair": "Mo–Mo", "distance_Å": 7.79, "neighbours": 2, "J_meV": 0.63}, {"pair": "Mo–Mo", "distance_Å": 9.7, "neighbours": 2, "J_meV": 0.69}, {"pair": "Mo–Mo", "distance_Å": 10.94, "neighbours": 2, "J_meV": 0.74}, {"pair": "Mo–Mo", "distance_Å": 12.03, "neighbours": 2, "J_meV": 1.25}]}, "ground_state": {"method": "r²SCAN+U+rVV10", "program": "dft", "energy_above_hull_meV_per_atom": 55, "magnetic_order": "ferromagnetic", "kind_of_order_is_decided_in_this_method": false}, "notes_on_the_results": {"notes": ["An oxide or a halide without a gap is often a false metal, whose couplings can be far from the real crystal's.", "In this calculation it is a metal. The moments on Ag (0.14 μB) and Cl4 (0.21 μB) count as induced, and not as spins. Induced moments are by Hirshfeld's partitioning.", "All of one atom's couplings add up to: Mo +27.5 meV. The model fades them out between 12 and 24 Å, and each sum is of the faded ones, though the chief couplings are given whole.", "In the model this order is stable against every small turn, so no spiral, canting or other order lies lower.", "Moments this small change their size as they turn, which the model leaves out, so the temperatures may be wrong by a factor of two or more.", "The magnons are from linear spin-wave theory without anisotropy. Their stiffness is the geometric mean of three principal values that run from 320 to 1000 meV Å². The higher magnons would be broadened by the electrons' spin flips. The model holds these small moments at a fixed size, so its magnons may be far off.", "The response is on a k-mesh of 350 points, with a smearing of 0.1 eV.", "A metal's distant couplings converge slowly. In our test on 142 metals of up to 16 atoms, by the force theorem, a k-mesh 1.5 times as fine, with the couplings faded out by 36 Å, changed the mean-field temperature by a median 1%. It changed those stiffnesses and magnon speeds that we would give as values by a median 3%, and one in ten by over 14%, and it reversed the order's stability against small turns in 9 of the metals.", "The remaining notes are on the crystal's structure and ground state.", "The crystal's relaxation moved far from the starting structure.", "The magnetic order is undecided, since the states that were compared may fill their orbitals differently.", "The crystal comes out as a metal with its U, which suits insulators: a U favours moments, and an order of charges or orbitals that would open a gap can be missed."]}, "run_times": {"this_property": ["r²SCAN single point (12 atoms, 60 k-points, spin-polarised, light settings): 16 s on 16 vCPUs (Intel Xeon).", "r²SCAN single point with exchange couplings (12 atoms, 350 k-points, spin-polarised): 10 min on 16 vCPUs (Intel Xeon).", "UppASD, classical Heisenberg Monte Carlo temperature scan with the model's ground state and spin waves (1 spin and 100 couplings per cell, supercells of some thousands of spins): 98 s on 2 vCPUs (AMD EPYC).", "Together these used 2.9 vCPU-hours."]}}